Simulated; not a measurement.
{"formula": "YPS4", "space_group": "I4_1/acd", "property": "point defect", "of": {"defect": "Zr on Y's site", "site": ["Y", "8a", 0, 0.25, 0.375]}, "method": {"name": "HSE06 supercell at one k-point, with the atoms held where r²SCAN left them after a search in PBEsol, and corrected for its size", "program": "VASP 6.6.1, with our DFT code for the band gap and the permittivities, and pydefect 0.10.1 for the correction"}, "notes": ["VASP then ran HSE06 on five of the defect's structures and on the perfect cell, with the atoms held. Those are the states that were stable in r²SCAN or might become so, with any other spin that lay lowest in PBEsol but that neither of the two could hold, and the hybrid hasn't tested any other charge. The valence-band top is the perfect cell's highest level, moved by r²SCAN's step from its k-point to the true top, and the gap of 3.2 eV is HSE06's by our DFT code.", "Where Zr has a partly filled d or f shell, its levels are less sure, since its structures and spins come from semilocal functionals, and a hybrid too can misplace such a shell.", "Each charge's spin was chosen at a k-point that splits degenerate levels, and in PBEsol unless another came close there, so a higher one may be the true one. Only the nearest neighbours are listed, so longer bonds may be left out.", "The remaining notes are on the crystal's structure and ground state.", "The gap in r²SCAN is typically 20 to 30% too narrow, by our tests."], "caution": "Some of these results are doubtful; see the notes after them.", "values": {"host_band_gap_eV": 3.21, "stable_charges": [1, 0, -1, -3], "transition_levels": [{"charges": "+1/0", "above_valence_band_eV": 2.24, "below_conduction_band_eV": 0.97}, {"charges": "0/-1", "above_valence_band_eV": 2.63, "below_conduction_band_eV": 0.58}, {"charges": "-1/-3", "above_valence_band_eV": 2.89, "below_conduction_band_eV": 0.31}]}, "structure": {"origin_choice": 2, "cell": {"a": 10.74, "c": 19.095}, "sites": [["Y", "8a", 0, 0.25, 0.375], ["Y", "8b", 0, 0.25, 0.125], ["P", "16e", 0.0377, 0, 0.25], ["S", "32g", 0.0661, 0.0043, 0.8391], ["S", "32g", 0.0882, 0.1133, 0.0034]], "relaxed_in": "r²SCAN", "starting_structure": "a measured one from the Crystallography Open Database"}, "ground_state": {"method": "r²SCAN", "program": "our DFT code", "energy_above_hull_meV_per_atom": 0, "magnetic_order": "none"}, "notes_on_the_results": {"notes": ["Charges from +1 to −3 were calculated, in a supercell of 48 atoms whose images lie 10.7 Å apart. There, at one mean-value k-point, away from Γ, VASP relaxed 20 defect structures with PBEsol, and then, with r²SCAN, the best at each charge that the defect held. A relaxation stops, often at its first step in the second functional, once it is predicted to gain under 4 meV more in the first or 8 meV in the second, and that gain is counted. One that runs out of steps may have up to 50 meV left. The size correction (after Kumagai and Oba) uses a static permittivity of 10.3 to 11.8 by axis. Of two sites it is on the one that is lowest at a charge of +1, by 0.20 eV in PBEsol. Its other charges were started only there, and on another site its levels may differ.", "As the Fermi level rises through the gap, the defect's charge goes from +1 to 0, then −1, then −3. (+1/0) lies 2.24 eV above the valence-band top and 0.97 eV below the conduction-band bottom. (0/−1) lies 2.63 eV above the valence-band top and 0.58 eV below the conduction-band bottom. (−1/−3) lies 2.89 eV above the valence-band top and 0.31 eV below the conduction-band bottom. It takes more than one electron at once (negative U), and there the charge −2 lies 0.22 eV higher.", "Counting from the valence-band top, the study from r²SCAN's energies, in the same gap, has (+1/0) at 2.26 eV; (0/−1) at 2.55 eV; (−1/−3) at 2.89 eV.", "At a charge of +1, it has 8 S at 2.66 to 2.88 Å, where Y had 8 S at 2.82 to 3.01 Å. At a charge of 0, with one unpaired electron and 82% of the atoms' spin on one Zr, it has 7 S at 2.65 to 2.87 Å, where Y had 8 S at 2.82 to 3.01 Å (of which 1 S is now 3.96 Å away), and lies 0.3 Å off the site. At a charge of −1, it has 7 S at 2.38 to 2.92 Å, where Y had 8 S at 2.82 to 3.01 Å (of which 1 S is now 3.95 Å away), and lies 0.4 Å off the site. At a charge of −3, it has 7 S at 2.50 to 2.83 Å, where Y had 8 S at 2.82 to 3.01 Å (of which 1 S is now 4.25 Å away), and lies 0.3 Å off the site, and 2 S atoms have moved 1.0 to 1.1 Å off their sites.", "In the study in r²SCAN, the last electron at a charge of −3 is bound hardly more deeply, if at all, than one that traps itself in the perfect crystal, which gains perhaps 0.21 eV with its self-interaction avoided. So it may belong or pass to the host, and that charge may not be stable. HSE06 often makes so wide a gap too narrow, by a few tenths of an eV or, in the widest, by over 2 eV, so levels may lie further from one edge or both than is given, and one just inside the true gap may be missed.", "The remaining notes are on the crystal's structure and ground state.", "Only estimates put some other structures of this formula higher, so one may still be lower. They rest on stored DFT results in our DFT code's r²SCAN+rVV10, shifted by a fit to the scale of our DFT code's r²SCAN. Only the shift depends on structures that a learned potential relaxed."], "on_the_method": {"known_error": "Twenty donors' levels were 0.13 eV from measured ones on average, but the eight deeper than 0.1 eV were 0.3 off and the worst 1.2."}}, "run_times": {"this_property": ["Our DFT code, r²SCAN single point (48 atoms, 16 k-points): 24 s on 4 vCPUs (Intel Xeon).", "Our DFT code, HSE06 single point with band energies (48 atoms, 2×2×2 k-mesh, bands at 2 k-points): 3.5 min on 32 vCPUs (Intel Xeon).", "Our DFT code, r²SCAN single point with band energies (48 atoms, 16 k-points, bands at 4 k-points): 15 s on 16 vCPUs (Intel Xeon).", "Our DFT code, r²SCAN DFPT Γ-point phonons, permittivity and Born charges with their ground state (48 atoms, 16 k-points, further k-points of its own for the field's response): 2.5 min on 16 vCPUs (AMD EPYC).", "pydefect, finite-size charge corrections, 25 runs: 2 to 3 s each on 4 vCPUs (AMD EPYC), summing to 67 s.", "Its runs, timed or not, include those on the perfect crystal, and the semilocal search for the defect's structures."]}}